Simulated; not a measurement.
{"formula": "Na3V(SO4)3", "space_group": "P-1", "property": "electric field gradients and quadrupole couplings", "method": {"name": "r²SCAN+U (U = 1 eV on V)", "program": "dft", "known_error": "In our tests on 74 crystals, none a known magnet or with a U, 83 quadrupole couplings lay typically 10% from the measured ones, but small ones can be far off, and in four salts with nearly degenerate d orbitals Fe's Mössbauer splittings were mostly 1.6 to 3 times too large."}, "notes": ["The gradients are for atoms at rest. Vzz is the tensor's principal value of largest size. A coupling is the size of eQVzz/h, for the isotope's tabulated quadrupole moment Q (Stone, IAEA, INDC(NDS)-0833, 2021). A site's number counts its element's sites in the structure's order.", "The gradients are those of the magnetic state, whose order, uneven filling of the orbitals or slight distortion can give a site a gradient or an asymmetry that the structure's symmetry forbids. Where it makes a site's atoms differ, the largest is given. An NQR line leaves out the hyperfine field of that order, which would split it.", "The remaining notes are on the crystal's structure and ground state.", "In our tests on oxides, the gap in r²SCAN with a U missed measured ones by 0.5 eV on average, and was about as often too wide as too narrow.", "r²SCAN+U can choose the wrong magnetic order, or give one to a crystal that really has none.", "With a U, an order of the d orbitals can distort a crystal far more than it really does."], "caution": "Some of these results are doubtful; see the notes after them.", "values": {"sites": {"Na1": {"Vzz_1e21_V_per_m2": 0.62, "asymmetry": 0.57, "Vzz_axis": "at 82° to its shortest bond (to O)", "isotope": "23Na", "quadrupole_coupling_size_MHz": 1.55, "highest_NQR_line_MHz": 0.816}, "Na2": {"Vzz_1e21_V_per_m2": 0.79, "asymmetry": 0.84, "Vzz_axis": "at 75° to its shortest bond (to O)", "isotope": "23Na", "quadrupole_coupling_size_MHz": 1.98, "highest_NQR_line_MHz": 1.1}, "Na3": {"Vzz_1e21_V_per_m2": 0.91, "asymmetry": 0.19, "Vzz_axis": "at 84° to its shortest bond (to O)", "isotope": "23Na", "quadrupole_coupling_size_MHz": 2.29, "highest_NQR_line_MHz": 1.15}, "V1": {"Vzz_1e21_V_per_m2": -8.4, "asymmetry": 0.64, "isotope": "51V", "quadrupole_coupling_size_MHz": 10.6, "highest_NQR_line_MHz": 2.16}, "V2": {"Vzz_1e21_V_per_m2": 7.86, "asymmetry": 0.1, "isotope": "51V", "quadrupole_coupling_size_MHz": 9.89, "highest_NQR_line_MHz": 2.12}, "S1": {"Vzz_1e21_V_per_m2": -3.24, "asymmetry": 0.99, "isotope": "33S", "quadrupole_coupling_size_MHz": 5.44, "highest_NQR_line_MHz": 3.13}, "S2": {"Vzz_1e21_V_per_m2": 3.1, "asymmetry": 0.8, "isotope": "33S", "quadrupole_coupling_size_MHz": 5.2, "highest_NQR_line_MHz": 2.86}, "S3": {"Vzz_1e21_V_per_m2": -2.93, "asymmetry": 0.85, "isotope": "33S", "quadrupole_coupling_size_MHz": 4.91, "highest_NQR_line_MHz": 2.74}, "O1": {"Vzz_1e21_V_per_m2": 13.7, "asymmetry": 0.15, "isotope": "17O", "quadrupole_coupling_size_MHz": 8.46, "highest_NQR_line_MHz": 2.53}, "O2": {"Vzz_1e21_V_per_m2": 13.0, "asymmetry": 0.16, "isotope": "17O", "quadrupole_coupling_size_MHz": 8.02, "highest_NQR_line_MHz": 2.39}, "O3": {"Vzz_1e21_V_per_m2": 13.2, "asymmetry": 0.03, "isotope": "17O", "quadrupole_coupling_size_MHz": 8.15, "highest_NQR_line_MHz": 2.45}, "O4": {"Vzz_1e21_V_per_m2": 13.9, "asymmetry": 0.21, "isotope": "17O", "quadrupole_coupling_size_MHz": 8.63, "highest_NQR_line_MHz": 2.57}, "O5": {"Vzz_1e21_V_per_m2": 13.2, "asymmetry": 0.06, "isotope": "17O", "quadrupole_coupling_size_MHz": 8.19, "highest_NQR_line_MHz": 2.46}, "O6": {"Vzz_1e21_V_per_m2": 14.2, "asymmetry": 0.08, "isotope": "17O", "quadrupole_coupling_size_MHz": 8.78, "highest_NQR_line_MHz": 2.63}, "O7": {"Vzz_1e21_V_per_m2": 13.7, "asymmetry": 0.08, "isotope": "17O", "quadrupole_coupling_size_MHz": 8.47, "highest_NQR_line_MHz": 2.54}, "O8": {"Vzz_1e21_V_per_m2": 13.0, "asymmetry": 0.14, "isotope": "17O", "quadrupole_coupling_size_MHz": 8.04, "highest_NQR_line_MHz": 2.4}, "O9": {"Vzz_1e21_V_per_m2": 13.3, "asymmetry": 0.13, "isotope": "17O", "quadrupole_coupling_size_MHz": 8.25, "highest_NQR_line_MHz": 2.47}, "O10": {"Vzz_1e21_V_per_m2": 14.7, "asymmetry": 0.05, "isotope": "17O", "quadrupole_coupling_size_MHz": 9.08, "highest_NQR_line_MHz": 2.72}, "O11": {"Vzz_1e21_V_per_m2": 14.1, "asymmetry": 0.14, "isotope": "17O", "quadrupole_coupling_size_MHz": 8.71, "highest_NQR_line_MHz": 2.6}, "O12": {"Vzz_1e21_V_per_m2": 13.2, "asymmetry": 0.03, "isotope": "17O", "quadrupole_coupling_size_MHz": 8.18, "highest_NQR_line_MHz": 2.46}}}, "structure": {"cell": {"a": 8.141, "b": 8.339, "c": 8.416, "alpha": 106.9, "beta": 107.84, "gamma": 107.6}, "sites": [["Na", "2i", 0.1288, 0.2676, 0.6489], ["Na", "2i", 0.2565, 0.6437, 0.113], ["Na", "2i", 0.3691, 0.8983, 0.7402], ["V", "1a", 0, 0, 0], ["V", "1h", 0.5, 0.5, 0.5], ["S", "2i", 0.0431, 0.396, 0.2584], ["S", "2i", 0.2525, 0.0406, 0.3955], ["S", "2i", 0.4172, 0.2836, 0.0724], ["O", "2i", 0.0165, 0.758, 0.9235], ["O", "2i", 0.0255, 0.6766, 0.6258], ["O", "2i", 0.0264, 0.4731, 0.7873], ["O", "2i", 0.0631, 0.9947, 0.2495], ["O", "2i", 0.2087, 0.9849, 0.5332], ["O", "2i", 0.2585, 0.4962, 0.3442], ["O", "2i", 0.2756, 0.1185, 0.071], ["O", "2i", 0.3235, 0.3771, 0.9835], ["O", "2i", 0.3566, 0.952, 0.3193], ["O", "2i", 0.3661, 0.2479, 0.4885], ["O", "2i", 0.45, 0.5924, 0.7266], ["O", "2i", 0.471, 0.7861, 0.0123]], "relaxed_in": "r²SCAN+U (U = 1 eV on V)", "starting_structure": "a measured one from the Crystallography Open Database"}, "ground_state": {"method": "r²SCAN+U", "program": "dft", "energy_above_hull_meV_per_atom": 0, "magnetic_order": "ferromagnetic", "kind_of_order_is_decided_in_this_method": false}, "notes_on_the_results": {"notes": ["Where the asymmetry is near 1, Vzz's sign and axis say little.", "The remaining notes are on the crystal's structure and ground state.", "The crystal's relaxation began in space group R-3 with 38 atoms in the primitive cell, and didn't keep that symmetry.", "The magnetic order is undecided, since the lowest states are too close to rank with confidence.", "The gap depends on the order: in r²SCAN+U and on the same k-points, another state, with opposed spins and no net moment, has a gap that is 0.07 eV wider.", "The electrons with a U may settle in several states, and this is the lowest that a search found in this cell."]}, "run_times": {"this_property": ["r²SCAN+U single point with electric field gradients (38 atoms, 96 k-points, spin-polarised): 1.7 min on 16 vCPUs (AMD EPYC)."]}}